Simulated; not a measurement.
{"material": "amorphous Si₆₃Y₃₇ oxynitride with 32% N", "nominal_atomic_percent": {"N": 19.52, "O": 41.49, "Si": 24.56, "Y": 14.43}, "how_its_cells_were_made": "The learned potential PET-MAD-S 1.6 cooled 6 melts of about 100 atoms (starting temperature 3800 to 4300 K) at 83 to 94 K/ps, with its pressure corrected to DFT's, to 45% of their starting temperature, and then to 300 K in a few ps. VASP, in r²SCAN+rVV10 without spin, then relaxed each glass's atoms and volume at 0 K. Springs kept the hot anions from pairing. So fast a quench leaves more disorder than a real glass has, and the composition may really crystallise or unmix.", "cell": "Number 6 of 6. One cell's values scatter about the glass's.", "atoms_in_the_cell": {"N": 19, "O": 42, "Si": 24, "Y": 15}, "structure": {"method": "A learned potential's quench, last relaxed in r²SCAN+rVV10 by our DFT code.", "cubic_cell_side_angstrom": 10.771, "positions_angstrom": {"N": [[3.23, 0.68, 10.44], [1.33, 2.86, 3.75], [7.89, 3.22, 3.54], [1.4, 5.66, 5.14], [1.85, 3.1, 0.58], [0.97, 5.22, 2.14], [5.92, 4.92, 2.61], [10.16, 2.88, 2.05], [7.88, 3.36, 8.77], [9.32, 2.0, 6.6], [3.8, 6.52, 6.69], [3.72, 1.25, 7.55], [9.87, 4.98, 4.16], [8.64, 0.03, 1.29], [10.43, 3.99, 9.81], [0.32, 7.53, 3.44], [1.81, 5.73, 9.76], [8.02, 8.49, 3.0], [3.04, 0.84, 4.78]], "O": [[0.39, 0.84, 10.63], [8.79, 0.88, 9.12], [5.89, 3.47, 5.19], [3.85, 5.3, 1.19], [5.25, 4.42, 8.34], [3.9, 9.51, 6.87], [1.73, 7.99, 7.64], [6.11, 4.43, 10.67], [1.89, 0.86, 2.03], [5.2, 10.31, 9.14], [3.87, 6.06, 3.96], [0.32, 0.41, 5.25], [0.48, 8.03, 9.87], [8.73, 10.66, 4.44], [6.95, 1.15, 7.3], [5.31, 2.21, 9.57], [2.86, 3.27, 5.97], [2.4, 3.41, 8.71], [6.92, 8.84, 5.38], [5.47, 0.12, 5.55], [5.15, 7.44, 2.08], [10.67, 10.3, 7.57], [8.81, 5.18, 1.63], [9.7, 4.92, 7.26], [10.58, 9.53, 1.9], [6.49, 0.57, 3.08], [7.14, 6.53, 7.43], [3.98, 2.86, 3.29], [8.68, 6.01, 9.47], [2.18, 8.39, 1.35], [6.29, 7.08, 9.96], [1.54, 9.78, 3.6], [6.09, 9.89, 1.09], [1.05, 1.97, 7.17], [7.04, 5.68, 4.82], [6.87, 1.9, 0.85], [2.65, 8.09, 5.24], [8.93, 8.02, 0.58], [3.94, 10.12, 2.58], [3.35, 7.85, 9.55], [8.09, 8.63, 8.65], [9.38, 8.35, 5.56]], "Si": [[9.18, 4.07, 2.84], [2.58, 2.47, 7.4], [7.54, 7.11, 8.9], [2.73, 0.08, 3.25], [8.31, 9.1, 4.57], [10.61, 0.91, 6.71], [6.99, 0.42, 1.52], [1.02, 3.54, 2.15], [1.85, 1.34, 0.39], [6.22, 3.55, 9.32], [3.18, 8.06, 6.85], [4.57, 5.94, 2.49], [2.87, 2.56, 4.39], [0.52, 5.88, 3.65], [1.08, 8.61, 2.47], [4.34, 0.92, 9.19], [1.39, 4.07, 9.89], [2.86, 6.4, 5.19], [3.99, 0.29, 6.12], [8.95, 9.18, 1.75], [1.8, 7.35, 9.24], [9.22, 4.56, 8.77], [6.68, 4.29, 3.98], [8.27, 1.84, 7.92]], "Y": [[4.27, 5.8, 9.88], [10.45, 0.84, 3.12], [7.19, 1.55, 4.97], [5.57, 5.26, 6.43], [5.74, 9.28, 3.42], [9.94, 9.83, 9.67], [4.06, 9.34, 0.39], [0.62, 9.02, 5.59], [5.03, 3.14, 1.43], [10.57, 6.26, 0.49], [8.8, 6.28, 5.77], [0.3, 3.77, 5.71], [6.5, 9.79, 7.46], [9.12, 2.17, 0.15], [7.18, 6.59, 1.29]]}}, "density": {"method": "The volume that VASP's r²SCAN+rVV10 gave after the learned potential's quench.", "known_error": "It was 4% from the measured density (root mean square) in 45 oxide glasses and dense films.", "g_per_cm3": 3.91}, "thermal_conductivity": {"method": "Calculated by the harmonic theory of Allen and Feldman, in r²SCAN+rVV10 without spin, by our plane-wave PAW DFT code. That relaxed the cell's atoms again at its volume, to 0.003 eV/Å, and found its force constants by perturbation theory, at 500 eV and Γ. They were interpolated to 4×4×4 wavevectors, with the long-ranged forces of the Born charges. A mode's diffusivity sums its couplings to the others by the heat flux, and we gave that sum's delta function a Gaussian's standard deviation of 1.4 meV, which is four spacings of the lower half of the modes. The modes have Bose–Einstein statistics, and the structure is frozen at every temperature. Anharmonicity, the long free paths of sound waves, any electrons' heat and a film's interfaces are left out.", "known_error": "It usually reads low, and it failed its check on films. For about 55 bulk oxide glasses at room temperature, it gave a median 0.8 of the measured value, and 0.65 to 1.1 for eight in ten. About a quarter of those were measured as diffusivities, which we multiplied by our own heat capacities. For 19 oxide and nitride films the median was 0.8 too, but that range was 0.5 to 1.6, and it predicted the changes between one laboratory's films no better than assuming none. In–Zn and In–Ga–Zn oxides read 0.45 to 0.75, and no oxide of Hf or Zr could be checked. Other temperatures are nearly unchecked, and the cold values can be much lower still, as Si₃N₄'s was at 100 K.", "cautions": ["Some of these results are doubtful; see the notes after them."], "at_300_k_w_per_m_k": 0.854, "along_x_y_and_z_at_300_k_w_per_m_k": [0.865, 0.828, 0.868], "by_temperature_w_per_m_k": {"100 K": 0.413, "150 K": 0.583, "200 K": 0.703, "250 K": 0.79, "300 K": 0.854, "400 K": 0.939, "500 K": 0.991, "600 K": 1.02}, "notes_on_the_results": {"cautions": ["In this cell, some interpolated modes away from Γ are imaginary, and are left out."]}}, "dielectric_response": {"method": "Perturbation theory in r²SCAN+rVV10 by our DFT code, on a shifted 2×2×2 mesh, with the ions' part from the harmonic modes at Γ. One soft mode can dominate that part in a cell.", "known_error": "These weren't themselves checked against measurements. In 356 oxide cells both constants were a median 2% above those of a method in VASP, whose static constant erred by about 25% against measured oxides. That one was 1.6 to 1.8 times too high for five of nine films with much La or Zr, and only 0.4 to 0.6 of the four highest measured constants, those of Nb₂O₅, SrTa₂O₆, LaLuO₃ and a bismuth borate.", "electronic_dielectric_constant": 3.59, "static_dielectric_constant": 13.1, "mean_born_charges_e": {"N": -2.39, "O": -2.09, "Si": 3.2, "Y": 3.74}}, "run_times": ["r²SCAN+rVV10 relaxation, perturbation theory with a field and Allen–Feldman sums in our DFT code (100 atoms): 473 s on 16 vCPUs (AMD EPYC)."]}